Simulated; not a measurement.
{"series": "A free film of monoclinic (P2₁/c) ZrO2 with (-111) faces, 5 layers of cations thick, at its crystal's own lattice, with n × (O added as a peroxide) on each face of the cell", "what_changes": "the number n", "about": "These values are gathered from the members' own records, and the series may have further members that aren't given here. A pair of members is compared in the methods that have both. The methods disagree on it if two put it in opposite orders, each by more than any stated margin, and it's otherwise too close to tell if one is within that margin. Signs are counted likewise. A percentage is null where the mean size is within the margin. Agreement between methods doesn't show that they're right.", "quantities": [{"quantity": "the mean surface energy of its two faces, against free O2 at 0 K, in J/m²", "methods_and_checks": ["Single points, in VASP unless another code is named, on r²SCAN+rVV10 structures that the learned potential PET-MAD searched, at 0 K with static nuclei. One-shot HSE06 is HSE06's energy and levels on r²SCAN+rVV10's orbitals, without self-consistency. It hasn't been checked against measurements. A search with twice the effort, from another seed, found a lower form, by over 0.02 J/m², in 3 of 34 films with an ending or moved ions that keep their phase. The largest gain was 0.09 J/m², or 8% of their mean surface energy. The records give the forms so found, but a film with no such start may have missed as much."], "members": [{"member": "n = 1", "r²SCAN+rVV10": 1.411, "r²SCAN": 1.223, "PBEsol": 1.103, "LDA": 1.203, "one-shot HSE06": 1.159}, {"member": "n = 4", "note": "A triplet of the film was tried, and didn't converge.", "r²SCAN+rVV10": 2.147, "r²SCAN": 2.086, "PBEsol": 1.753, "LDA": 1.52, "one-shot HSE06": 2.175}], "agreement": {"margin": 0.02, "all methods": {"on_each_member's_sign": {"agree": 2, "disagree": 0}, "on_each_pair's_order": {"agree": 1, "disagree": 0}}, "r²SCAN against r²SCAN+rVV10": {"on_each_member's_sign": {"agree": 2, "disagree": 0}, "on_each_pair's_order": {"agree": 1, "disagree": 0}, "mean_difference": -0.124, "mean_absolute_difference_as_percent_of_the_mean_size": 7.0, "mean_absolute_difference_in_changes_between_members_as_percent_of_their_mean_size": 17.3}, "PBEsol against r²SCAN+rVV10": {"on_each_member's_sign": {"agree": 2, "disagree": 0}, "on_each_pair's_order": {"agree": 1, "disagree": 0}, "mean_difference": -0.351, "mean_absolute_difference_as_percent_of_the_mean_size": 19.7, "mean_absolute_difference_in_changes_between_members_as_percent_of_their_mean_size": 11.7}, "LDA against r²SCAN+rVV10": {"on_each_member's_sign": {"agree": 2, "disagree": 0}, "on_each_pair's_order": {"agree": 1, "disagree": 0}, "mean_difference": -0.417, "mean_absolute_difference_as_percent_of_the_mean_size": 23.5, "mean_absolute_difference_in_changes_between_members_as_percent_of_their_mean_size": 56.9}, "one-shot HSE06 against r²SCAN+rVV10": {"on_each_member's_sign": {"agree": 2, "disagree": 0}, "on_each_pair's_order": {"agree": 1, "disagree": 0}, "mean_difference": -0.112, "mean_absolute_difference_as_percent_of_the_mean_size": 7.9, "mean_absolute_difference_in_changes_between_members_as_percent_of_their_mean_size": 38.0}}}, {"quantity": "the film's energy over the compound's usual crystal, against free O2 at 0 K, in meV per cation", "methods_and_checks": ["Single points, in VASP unless another code is named, on r²SCAN+rVV10 structures that the learned potential PET-MAD searched, at 0 K with static nuclei. One-shot HSE06 is HSE06's energy and levels on r²SCAN+rVV10's orbitals, without self-consistency. It hasn't been checked against measurements. A search with twice the effort, from another seed, found a lower form, by over 0.02 J/m², in 3 of 34 films with an ending or moved ions that keep their phase. The largest gain was 0.09 J/m², or 8% of their mean surface energy. The records give the forms so found, but a film with no such start may have missed as much."], "members": [{"member": "n = 1", "r²SCAN+rVV10": 390.9, "r²SCAN": 338.8, "PBEsol": 305.6, "LDA": 333.3, "one-shot HSE06": 321.0}, {"member": "n = 4", "note": "A triplet of the film was tried, and didn't converge.", "r²SCAN+rVV10": 594.7, "r²SCAN": 577.8, "PBEsol": 485.6, "LDA": 421.2, "one-shot HSE06": 602.6}], "agreement": {"margin": 3.0, "all methods": {"on_each_member's_sign": {"agree": 2, "disagree": 0}, "on_each_pair's_order": {"agree": 1, "disagree": 0}}, "r²SCAN against r²SCAN+rVV10": {"on_each_member's_sign": {"agree": 2, "disagree": 0}, "on_each_pair's_order": {"agree": 1, "disagree": 0}, "mean_difference": -34.5, "mean_absolute_difference_as_percent_of_the_mean_size": 7.0, "mean_absolute_difference_in_changes_between_members_as_percent_of_their_mean_size": 17.3}, "PBEsol against r²SCAN+rVV10": {"on_each_member's_sign": {"agree": 2, "disagree": 0}, "on_each_pair's_order": {"agree": 1, "disagree": 0}, "mean_difference": -97.2, "mean_absolute_difference_as_percent_of_the_mean_size": 19.7, "mean_absolute_difference_in_changes_between_members_as_percent_of_their_mean_size": 11.7}, "LDA against r²SCAN+rVV10": {"on_each_member's_sign": {"agree": 2, "disagree": 0}, "on_each_pair's_order": {"agree": 1, "disagree": 0}, "mean_difference": -116.0, "mean_absolute_difference_as_percent_of_the_mean_size": 23.4, "mean_absolute_difference_in_changes_between_members_as_percent_of_their_mean_size": 56.9}, "one-shot HSE06 against r²SCAN+rVV10": {"on_each_member's_sign": {"agree": 2, "disagree": 0}, "on_each_pair's_order": {"agree": 1, "disagree": 0}, "mean_difference": -31.0, "mean_absolute_difference_as_percent_of_the_mean_size": 7.9, "mean_absolute_difference_in_changes_between_members_as_percent_of_their_mean_size": 38.2}}}, {"quantity": "the film's gap, in eV", "methods_and_checks": ["Single points, in VASP unless another code is named, on r²SCAN+rVV10 structures that the learned potential PET-MAD searched, at 0 K with static nuclei. One-shot HSE06 is HSE06's energy and levels on r²SCAN+rVV10's orbitals, without self-consistency. The crystals' ionisation energies in HSE06, one-shot or self-consistent, against 9 from photoemission on oxides and GaN: 7% off on average (our mark is 10%), and 3 are too large in size; the changes between them are 71% off (mark 50%), and 24 of 27 go the right way. This missed our marks. A search with twice the effort, from another seed, found a lower form, by over 0.02 J/m², in 3 of 34 films with an ending or moved ions that keep their phase. The largest gain was 0.09 J/m², or 8% of their mean surface energy. The records give the forms so found, but a film with no such start may have missed as much. One-shot gaps are wider than self-consistent ones by 10% in TiO2, 32% in CeO2, and within 5% of them in our other compounds that had both."], "members": [{"member": "n = 1", "r²SCAN+rVV10": 4.14, "one-shot HSE06": 5.34}, {"member": "n = 4", "note": "A triplet of the film was tried, and didn't converge.", "r²SCAN+rVV10": 2.79, "one-shot HSE06": 4.15}], "agreement": {"margin": 0.05, "one-shot HSE06 against r²SCAN+rVV10": {"on_each_member's_sign": {"agree": 2, "disagree": 0}, "on_each_pair's_order": {"agree": 1, "disagree": 0}, "mean_difference": 1.28, "mean_absolute_difference_as_percent_of_the_mean_size": 36.9, "mean_absolute_difference_in_changes_between_members_as_percent_of_their_mean_size": 11.9}}}, {"quantity": "the crystal's ionisation energy through the film's faces, as their mean, in eV", "methods_and_checks": ["Single points, in VASP unless another code is named, on r²SCAN+rVV10 structures that the learned potential PET-MAD searched, at 0 K with static nuclei. One-shot HSE06 is HSE06's energy and levels on r²SCAN+rVV10's orbitals, without self-consistency. The crystals' ionisation energies in HSE06, one-shot or self-consistent, against 9 from photoemission on oxides and GaN: 7% off on average (our mark is 10%), and 3 are too large in size; the changes between them are 71% off (mark 50%), and 24 of 27 go the right way. This missed our marks. A search with twice the effort, from another seed, found a lower form, by over 0.02 J/m², in 3 of 34 films with an ending or moved ions that keep their phase. The largest gain was 0.09 J/m², or 8% of their mean surface energy. The records give the forms so found, but a film with no such start may have missed as much. One-shot gaps are wider than self-consistent ones by 10% in TiO2, 32% in CeO2, and within 5% of them in our other compounds that had both."], "members": [{"member": "n = 1", "r²SCAN+rVV10": 7.37, "one-shot HSE06": 8.1}, {"member": "n = 4", "note": "A triplet of the film was tried, and didn't converge.", "r²SCAN+rVV10": 8.81, "one-shot HSE06": 9.54}], "agreement": {"margin": 0.05, "one-shot HSE06 against r²SCAN+rVV10": {"on_each_member's_sign": {"agree": 2, "disagree": 0}, "on_each_pair's_order": {"agree": 1, "disagree": 0}, "mean_difference": 0.73, "mean_absolute_difference_as_percent_of_the_mean_size": 9.0, "mean_absolute_difference_in_changes_between_members_as_percent_of_their_mean_size": 0.0}}}, {"quantity": "the energy of the change from the bare film, against free O2 at 0 K, in eV for each (O added as a peroxide)", "methods_and_checks": ["Single points, in VASP unless another code is named, on r²SCAN+rVV10 structures that the learned potential PET-MAD searched, at 0 K with static nuclei. One-shot HSE06 is HSE06's energy and levels on r²SCAN+rVV10's orbitals, without self-consistency. It hasn't been checked against measurements. A search with twice the effort, from another seed, found a lower form, by over 0.02 J/m², in 3 of 34 films with an ending or moved ions that keep their phase. The largest gain was 0.09 J/m², or 8% of their mean surface energy. The records give the forms so found, but a film with no such start may have missed as much."], "members": [{"member": "n = 1", "r²SCAN+rVV10": 0.135, "r²SCAN": 0.23, "PBEsol": 0.059, "LDA": -0.25, "one-shot HSE06": 0.32}, {"member": "n = 4", "note": "A triplet of the film was tried, and didn't converge.", "r²SCAN+rVV10": 0.543, "r²SCAN": 0.655, "PBEsol": 0.465, "LDA": 0.157, "one-shot HSE06": 0.784}], "agreement": {"margin": 0.03, "all methods": {"on_each_member's_sign": {"agree": 1, "disagree": 1}, "on_each_pair's_order": {"agree": 1, "disagree": 0}}, "r²SCAN against r²SCAN+rVV10": {"on_each_member's_sign": {"agree": 2, "disagree": 0}, "on_each_pair's_order": {"agree": 1, "disagree": 0}, "mean_difference": 0.103, "mean_absolute_difference_as_percent_of_the_mean_size": 30.5, "mean_absolute_difference_in_changes_between_members_as_percent_of_their_mean_size": 4.2}, "PBEsol against r²SCAN+rVV10": {"on_each_member's_sign": {"agree": 2, "disagree": 0}, "on_each_pair's_order": {"agree": 1, "disagree": 0}, "mean_difference": -0.077, "mean_absolute_difference_as_percent_of_the_mean_size": 22.7, "mean_absolute_difference_in_changes_between_members_as_percent_of_their_mean_size": 0.5}, "LDA against r²SCAN+rVV10": {"on_each_member's_sign": {"agree": 1, "disagree": 1}, "on_each_pair's_order": {"agree": 1, "disagree": 0}, "mean_difference": -0.386, "mean_absolute_difference_as_percent_of_the_mean_size": 113.7, "mean_absolute_difference_in_changes_between_members_as_percent_of_their_mean_size": 0.2}, "one-shot HSE06 against r²SCAN+rVV10": {"on_each_member's_sign": {"agree": 2, "disagree": 0}, "on_each_pair's_order": {"agree": 1, "disagree": 0}, "mean_difference": 0.213, "mean_absolute_difference_as_percent_of_the_mean_size": 62.8, "mean_absolute_difference_in_changes_between_members_as_percent_of_their_mean_size": 13.7}}}, {"quantity": "the mean surface stress, in N/m", "methods_and_checks": ["Single points, in VASP unless another code is named, on r²SCAN+rVV10 structures that the learned potential PET-MAD searched, at 0 K with static nuclei. One-shot HSE06 is HSE06's energy and levels on r²SCAN+rVV10's orbitals, without self-consistency. It hasn't been checked against measurements. A search with twice the effort, from another seed, found a lower form, by over 0.02 J/m², in 3 of 34 films with an ending or moved ions that keep their phase. The largest gain was 0.09 J/m², or 8% of their mean surface energy. The records give the forms so found, but a film with no such start may have missed as much."], "members": [{"member": "n = 1", "r²SCAN+rVV10": 1.36}, {"member": "n = 4", "note": "A triplet of the film was tried, and didn't converge.", "r²SCAN+rVV10": -1.75}]}]}